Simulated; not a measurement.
{"formula": "MnSbS2Br", "space_group": "C2/m", "property": "magnetic ordering temperature, exchange couplings and magnons", "method": {"name": "r²SCAN linear response, with a classical Monte Carlo", "program": "The DFT code and UppASD 6.0.2"}, "notes": ["These values belong to the calculated collinear order, which may well not be the real one, and another order would have others.", "The spins are turned slightly, with all the electrons free to relax, and the energy is mapped on E = −Σ J e·e over pairs of unit vectors, so a positive J favours parallel spins.", "The model leaves out anisotropy, which can hold a collinear order against a small gain.", "The Curie–Weiss temperature is much rougher than an ordering temperature, and can have the wrong sign where couplings compete.", "A coupling's neighbours are the number of such pairs that an atom of its first site has, on average.", "With the same couplings, quantum spins S would have mean-field and Curie–Weiss temperatures (S + 1)/S times as large as these classical ones.", "An element's sites are numbered as they come in the structure.", "The values leave out spin–orbit coupling.", "The remaining notes are on the crystal's structure and ground state.", "Without a U, the gap in r²SCAN+rVV10 of a compound with moments on an open d shell can be several times too narrow.", "r²SCAN+rVV10 can choose the wrong magnetic order, or give one to a crystal that really has none."], "caution": "Some of these results are doubtful; see the notes after them.", "structure": {"cell": {"a": 12.559, "b": 3.84, "c": 9.47, "beta": 91.63}, "sites": [["Mn", "2a", 0, 0, 0], ["Mn", "2c", 0, 0, 0.5], ["Sb", "4i", 0.2908, 0, 0.1921], ["S", "4i", 0.0728, 0, 0.7571], ["S", "4i", 0.361, 0, 0.9489], ["Br", "4i", 0.3655, 0, 0.5672]], "relaxed_in": "r²SCAN+rVV10", "starting_structure": "a measured one from the Crystallography Open Database"}, "values": {"neel_temperature_K": null, "mean_field_temperature_K": null, "curie_weiss_temperature_K": -119, "model_keeps_the_order": false, "magnon_bandwidth_meV": null, "mean_spins_with_what_they_induce_μB": {"Mn1": 4.95, "Mn2": 4.96}, "chief_couplings": [{"pair": "Mn1–Mn1", "distance_Å": 3.84, "neighbours": 2, "spins": "opposed", "J_meV": -2.8}, {"pair": "Mn1–Mn1", "distance_Å": 6.57, "neighbours": 4, "spins": "half opposed", "J_meV": 0.37}, {"pair": "Mn1–Mn1", "distance_Å": 8.52, "neighbours": 4, "spins": "half opposed", "J_meV": -3.4}, {"pair": "Mn2–Mn2", "distance_Å": 3.84, "neighbours": 2, "spins": "opposed", "J_meV": -1.0}, {"pair": "Mn2–Mn2", "distance_Å": 7.68, "neighbours": 2, "spins": "parallel", "J_meV": -0.5}, {"pair": "Mn1–Mn2", "distance_Å": 4.73, "neighbours": 2, "spins": "opposed", "J_meV": -8.3}, {"pair": "Mn1–Mn2", "distance_Å": 9.66, "neighbours": 4, "spins": "half opposed", "J_meV": -0.6}]}, "ground_state": {"method": "r²SCAN+rVV10", "program": "dft", "energy_above_hull_meV_per_atom": 0, "magnetic_order": "antiferromagnetic"}, "notes_on_the_results": {"notes": ["In this calculation it is an insulator.", "All of one atom's couplings add up to: Mn1 +22.2, Mn2 +17.8 meV. In such a sum each counts as positive where it favours this order. The model fades them out between 7 and 14 Å, and each sum is of the faded ones, though the chief couplings are given whole. In the model, parallel spins lie 26 meV per spin above this order, with the structure held.", "Cooled in UppASD, the model ends in a spiral or canted state, 1.7 meV per spin below this order. That gain is 14.2% of the cooled state's energy. In that state the Mn1–Mn1 pairs at 8.52 Å that are parallel in this order have a mean cosine of −0.98, and the Mn1–Mn2 pairs at 9.66 Å that are opposed in this order have a mean cosine of +0.98.", "In a classical Monte Carlo (UppASD) the cooled state orders at 56 K, against 96 K in mean field. Since that state isn't the collinear order that was calculated, neither of its temperatures is given as a value. Couplings from small turns may not hold so far from the calculated order, so they suggest only that turning some spins would lower it.", "The response is on a k-mesh of 48 points, with a smearing of 0.05 eV.", "For Cr, Mn, Fe and Ni, r²SCAN's couplings are usually too strong (judging by Alaei et al., arXiv:2504.15764). Classical spins order too low, which partly hides that in the temperature."]}, "run_times": {"this_property": ["r²SCAN single point (20 atoms, 48 k-points, spin-polarised, light settings): 8 s on 16 vCPUs (AMD EPYC).", "r²SCAN single point with exchange couplings (20 atoms, 48 k-points, spin-polarised): 3.0 min on 16 vCPUs (Intel Xeon).", "UppASD, classical Heisenberg Monte Carlo temperature scan with the model's ground state (4 spins and 192 couplings per cell, supercells of some thousands of spins): 1.7 min on 2 vCPUs (AMD EPYC).", "Together these used 53 vCPU-minutes."]}}